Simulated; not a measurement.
{"molecule": "C2H2", "what": "How acetylene ionises, takes up an electron and breaks into ions, in the gas", "formula": "C2H2", "smiles": "C#C", "about": "Each species is calculated as one molecule in vacuum, in its lowest form found. Molecules are chosen to fill series, and some have never been made.", "series": ["The ions of the acetylenes HC≡CX, in the gas", "The ions of unsaturated hydrocarbons, in the gas", "Ions by the loss of CH from the acetylenes HC≡CX, in the gas", "Ions by the loss of H from the acetylenes HC≡CX, in the gas", "Ions by the loss of all but C2H from the acetylenes HC≡CX, in the gas", "Ions by the loss of H from unsaturated hydrocarbons, in the gas"], "method": {"program": "PySCF 2.15.1, with density fitting. Our own code converges most of its orbitals, by direct minimisation, moves the atoms, and does some of its sums in a faster order.", "structures": "Relaxed in ωB97X-D3(BJ) and def2-TZVP (def2-SVP on C and H past 12 atoms), with core potentials beyond Kr, and with diffuse s and p functions for an anion. Differences of its forces gave the harmonic vibrations. Hirshfeld's charges and spins rest on spherical, spin-restricted Hartree–Fock atoms in their ground configurations, with fractional fillings.", "search": "A neutral's shapes, conformers and spins were searched with the learned potential OrbMol-v2, and then with DFT. Each ion was relaxed in its likely spins, first in def2-SVP, from the neutral's structure, from forms that the potential proposed and, with up to 8 atoms, from stretched and bent ones. It's the lowest form that any start reached, even if its bonds changed. Other isomers weren't searched for, and may lie lower.", "energies": "Differences of single points on those structures, with all electrons and scalar relativity (X2C), in x2c-TZVPPall with diffuse s, p and d functions (on H, x2c-TZVPall with a diffuse s). Each electronic state is the lowest found in ωB97X-D3(BJ), and the other methods start from it. Open shells are unrestricted, and so is a singlet where that was found to lower it. The main method is ωB97M-V, whose VV10 term is added after convergence, and B2GP-PLYP is a double hybrid. Each species has the spin that is lowest in ωB97M-V, unless all three other functionals put another lower. PBE0, and r²SCAN more so, tend to spread a hole or an extra electron too widely, which makes such ions too stable. An anion counts only if it holds its electron, in ωB97M-V and at its own structure, since the energy of one that doesn't depends on the basis.", "CCSD(T)": "On BHandHLYP's determinant of the same state, in x2c-QZVPPall with diffuse s to f functions (on H, x2c-TZVPPall with diffuse s and p). The empty orbitals are cut to the natural ones with fillings over about 10⁻⁴, and MP2 adds the rest. The valence is correlated, with the outer core of groups 1 to 12 and the filled d shell of groups 13 and 14. It isn't extrapolated to a complete basis.", "shared_terms": "Every method's value includes the same spin–orbit shift, from two-component X2C with Boettger's screening, in a split-valence basis, with 30% exact and 70% non-collinear Slater exchange, whose spin part is scaled where a transition metal's spin would otherwise change. In tests that scaling itself lowered a state by up to 0.14 eV (2% of an ionisation energy), and which states had it isn't recorded. The shift can also miss much of a degenerate level's lowering, which matters most in small radicals of heavy metals. Adiabatic values and thresholds are for 0 K, with the same unscaled zero-point energies. Vertical ones have none. An affinity is positive where the anion lies below the neutral.", "neutrals_whose_search_was_refined_in_PBE0-D3(BJ)_in_dft": ["C2H2", "CH"]}, "checks_against_measurements": ["On 58 measured vertical ionisation energies of main-group molecules (all closed-shell, and mostly halides, hydrides and organics), ωB97M-V is off by a mean of 0.14 eV (1.3%), which passes the limit of 3% that was set beforehand, as do its trends. Its mean signed error is -0.7%, and its largest is 0.64 eV. Its differences between related molecules are 8% off, and 123 of the 123 that are clearly not zero have the right sign. The other methods' mean errors are PBE0-D3(BJ) 2.6% on 58, r²SCAN-D4 3.9% on 58, B2GP-PLYP-D3(BJ) 1.5% on 58, CCSD(T) 0.8% on 57.", "On 34 measured adiabatic ionisation energies of main-group molecules (mostly small hydrides, halides and alkyls, and none of Ga, In, Sn or Zn), ωB97M-V is off by a mean of 0.16 eV (1.6%), which passes the limit of 3% that was set beforehand, as do its trends. Its mean signed error is -1.5%, and its largest is 0.49 eV. Its differences between related molecules are 6% off, and 62 of the 63 that are clearly not zero have the right sign. The other methods' mean errors are PBE0-D3(BJ) 2.0% on 52, r²SCAN-D4 2.6% on 52, B2GP-PLYP-D3(BJ) 1.4% on 52, CCSD(T) 0.7% on 52. Cases that ωB97M-V was probably fitted to don't count for it.", "On 16 measured thresholds of dissociative ionisation (of halomethanes, three hydrides and three carbonyls), ωB97M-V is off by a mean of 0.25 eV (2.1%), which passes the limit of 3% that was set beforehand, as do its trends. Its mean signed error is -2.1%, and its largest is 0.86 eV. Its differences between related molecules are 8% off, and 20 of the 21 that are clearly not zero have the right sign. The other methods' mean errors are PBE0-D3(BJ) 0.8% on 16, r²SCAN-D4 2.1% on 16, B2GP-PLYP-D3(BJ) 4.0% on 16, CCSD(T) 1.0% on 14.", "Vertical affinities and the other thresholds have no check of their own."], "check_of_the_search": "120 of these molecules, of up to 25 atoms, were drawn at random and calculated again from other starts, with twice the search. Of 63 main-group ones, 59 kept their ionisation energies and adiabatic affinity within 0.05 eV (about 0.5% of an ionisation energy), and in 1 a value changed by over 0.2 eV or only one search found the ion. Of 57 with a transition metal, 54 kept their ionisation energies and adiabatic affinity within 0.05 eV (about 0.5% of an ionisation energy), and in none a value changed by over 0.2 eV or only one search found the ion.", "check_in_a_second_code": "Psi4 1.11 repeated ωB97M-V's single points for 56 small molecules drawn at random, from its own first guess and with no search for the electronic state. Of 99 adiabatic ionisation energies and affinities, 88 agree within 0.02 eV (about 0.2% of an ionisation energy, or 1% of an affinity), and 9 differ by over 0.1 eV. In 8 of those Psi4's total energies are the higher, as they would be if it stopped in a higher state. The median difference is 0.3 meV. ", "ionisation": {"vertical_ionisation_energy": {"eV": {"ωB97M-V": 11.3, "PBE0-D3(BJ)": 11.29, "r²SCAN-D4": 11.26, "B2GP-PLYP-D3(BJ)": 11.39, "CCSD(T)": 11.52}, "agreement": "They agree on its sign, and span 0.26 eV (2% of ωB97M-V's).", "of_which_eV": {"spin–orbit": 0.0}}, "adiabatic_ionisation_energy": {"eV": {"ωB97M-V": 11.16, "PBE0-D3(BJ)": 11.15, "r²SCAN-D4": 11.11, "B2GP-PLYP-D3(BJ)": 11.25, "CCSD(T)": 11.34}, "agreement": "They agree on its sign, and span 0.23 eV (2% of ωB97M-V's).", "of_which_eV": {"zero-point": -0.03, "spin–orbit": 0.0}}, "the_ion's_relaxation_from_the_neutral's_structure_in_ωB97M-V_eV": -0.11, "the_orbital_that_is_emptied_in_ωB97M-V": {"percent_on": {"C 2p": 95, "beyond the free atoms' filled and partly filled shells": 5}, "rms_radius_Å": 1.2, "without_that_electron_it_is_a": "doublet"}}, "attachment": {"notes": ["At the neutral's structure, C2H2⁻ isn't bound in these calculations, so no vertical affinity is given.", "No form of C2H2⁻ was found that holds its electron and lies less than 1 eV above C2H2, in ωB97X-D3(BJ) and without zero-point energy."]}, "breaking": {"a_threshold_is": "The least energy that an electron has to bring, for two parts at rest in their lowest forms. An ion can appear later than that, since no barrier or rate of breaking is calculated, and attachment happens only at the molecule's resonances, which aren't calculated either. A negative threshold means that the step gives out energy. To break a bond into neutrals or an ion pair, an electron usually has to excite the molecule first, which can take several eV more than the energy given. Only the breaks that are listed were calculated, and another, such as one within a ligand or the loss of H2 or HX, may need less.", "breaks": [{"parts": [{"species": "CH", "name": "methylidyne", "spins": {"CH": "doublet", "CH⁺": "singlet", "CH⁻": "triplet"}, "in_ωB97M-V_eV": {"adiabatic ionisation energy": 10.67, "adiabatic electron affinity": 1.24}}], "thresholds": [{"bond dissociation energy at 0 K": "C2H2 → CH + CH", "eV": {"ωB97M-V": 9.81, "PBE0-D3(BJ)": 9.95, "r²SCAN-D4": 10.0, "B2GP-PLYP-D3(BJ)": 9.88, "CCSD(T)": 9.77}, "agreement": "They agree on its sign, and span 0.23 eV (2% of ωB97M-V's).", "of_which_eV": {"zero-point": -0.39, "spin–orbit": 0.0}}, {"dissociative ionisation": "e⁻ + C2H2 → CH⁺ + CH + 2 e⁻", "eV": {"ωB97M-V": 20.48, "PBE0-D3(BJ)": 20.94, "r²SCAN-D4": 20.95, "B2GP-PLYP-D3(BJ)": 20.66, "CCSD(T)": 20.36}, "agreement": "They agree on its sign, and span 0.59 eV (3% of ωB97M-V's).", "of_which_eV": {"zero-point": -0.39, "spin–orbit": 0.0}, "dissociation_energy_of_C2H2⁺_into_these_in_ωB97M-V_eV": 9.32}, {"dissociative attachment": "e⁻ + C2H2 → CH⁻ + CH", "eV": {"ωB97M-V": 8.58, "PBE0-D3(BJ)": 8.56, "r²SCAN-D4": 8.47, "B2GP-PLYP-D3(BJ)": 8.68, "CCSD(T)": 8.58}, "agreement": "They agree on its sign, and span 0.21 eV (2% of ωB97M-V's).", "of_which_eV": {"zero-point": -0.4, "spin–orbit": 0.0}}, {"ion pair": "e⁻ + C2H2 → CH⁺ + CH⁻ + e⁻", "eV": {"ωB97M-V": 19.24, "PBE0-D3(BJ)": 19.55, "r²SCAN-D4": 19.41, "B2GP-PLYP-D3(BJ)": 19.46, "CCSD(T)": 19.17}, "agreement": "They agree on its sign, and span 0.38 eV (2% of ωB97M-V's).", "of_which_eV": {"zero-point": -0.4, "spin–orbit": 0.0}}]}, {"parts": [{"species": "C2H", "name": "ethynyl radical", "spins": {"C2H": "doublet", "C2H⁺": "triplet", "C2H⁻": "singlet"}, "in_ωB97M-V_eV": {"adiabatic ionisation energy": 11.43, "adiabatic electron affinity": 3.15}}, {"species": "H", "name": "hydrogen atom", "spins": {"H": "doublet", "H⁺": "singlet", "H⁻": "singlet"}, "in_ωB97M-V_eV": {"adiabatic ionisation energy": 13.45, "adiabatic electron affinity": 0.76}}], "thresholds": [{"bond dissociation energy at 0 K": "C2H2 → C2H + H", "eV": {"ωB97M-V": 5.82, "PBE0-D3(BJ)": 5.63, "r²SCAN-D4": 5.55, "B2GP-PLYP-D3(BJ)": 5.74, "CCSD(T)": 5.69}, "agreement": "They agree on its sign, and span 0.27 eV (5% of ωB97M-V's).", "of_which_eV": {"zero-point": -0.34, "spin–orbit": 0.0}}, {"dissociative ionisation": "e⁻ + C2H2 → C2H⁺ + H + 2 e⁻", "eV": {"ωB97M-V": 17.25, "PBE0-D3(BJ)": 17.05, "r²SCAN-D4": 16.89, "B2GP-PLYP-D3(BJ)": 17.23, "CCSD(T)": 17.27}, "agreement": "They agree on its sign, and span 0.38 eV (2% of ωB97M-V's).", "of_which_eV": {"zero-point": -0.34, "spin–orbit": 0.0}, "dissociation_energy_of_C2H2⁺_into_these_in_ωB97M-V_eV": 6.09}, {"dissociative ionisation": "e⁻ + C2H2 → C2H + H⁺ + 2 e⁻", "eV": {"ωB97M-V": 19.27, "PBE0-D3(BJ)": 19.27, "r²SCAN-D4": 19.16, "B2GP-PLYP-D3(BJ)": 19.32, "CCSD(T)": 19.29}, "agreement": "They agree on its sign, and span 0.16 eV (1% of ωB97M-V's).", "of_which_eV": {"zero-point": -0.34, "spin–orbit": 0.0}, "dissociation_energy_of_C2H2⁺_into_these_in_ωB97M-V_eV": 8.11}, {"dissociative attachment": "e⁻ + C2H2 → C2H⁻ + H", "eV": {"ωB97M-V": 2.67, "PBE0-D3(BJ)": 2.7, "r²SCAN-D4": 2.68, "B2GP-PLYP-D3(BJ)": 2.71, "CCSD(T)": 2.7}, "agreement": "They agree on its sign, and span 0.04 eV (1% of ωB97M-V's).", "of_which_eV": {"zero-point": -0.34, "spin–orbit": 0.0}}, {"dissociative attachment": "e⁻ + C2H2 → C2H + H⁻", "eV": {"ωB97M-V": 5.06, "PBE0-D3(BJ)": 5.05, "r²SCAN-D4": 4.88, "B2GP-PLYP-D3(BJ)": 5.24, "CCSD(T)": 4.97}, "agreement": "They agree on its sign, and span 0.36 eV (7% of ωB97M-V's).", "of_which_eV": {"zero-point": -0.34, "spin–orbit": 0.0}}, {"ion pair": "e⁻ + C2H2 → C2H⁻ + H⁺ + e⁻", "eV": {"ωB97M-V": 16.12, "PBE0-D3(BJ)": 16.34, "r²SCAN-D4": 16.29, "B2GP-PLYP-D3(BJ)": 16.29, "CCSD(T)": 16.3}, "agreement": "They agree on its sign, and span 0.22 eV (1% of ωB97M-V's).", "of_which_eV": {"zero-point": -0.34, "spin–orbit": 0.0}}]}], "notes": ["In ωB97M-V the lowest dissociative ionisation here is e⁻ + C2H2 → C2H⁺ + H + 2 e⁻, at 17.25 eV. It's the lowest in the other methods too.", "In ωB97M-V the lowest dissociative attachment here is e⁻ + C2H2 → C2H⁻ + H, at 2.67 eV. It's the lowest in the other methods too."]}, "structures": [{"species": "C2H2", "spin": "singlet", "in_ωB97X-D3(BJ)": {"parts": [{"part": "CH", "count": 1, "distances_Å": {"C–H": 1.066}, "Hirshfeld_charge_e": 0.0}, {"part": "CH", "count": 1, "distances_Å": {"C–C": 1.196, "C–H": 1.066}, "Hirshfeld_charge_e": 0.0}], "zero_point_energy_eV": 0.744, "harmonic_wavenumbers_cm⁻¹": "689 690 785 785 2101 3425 3527", "atoms_Å": "C 0.000 0.000 0.000; C 1.067 0.420 0.341; H -0.951 -0.374 -0.304; H 2.017 0.794 0.645"}}, {"species": "C2H2⁺", "spin": "doublet", "⟨S²⟩_in_ωB97M-V": 0.75, "starts_relaxed": {"by the learned potential": 18, "by DFT": 5}, "in_ωB97X-D3(BJ)": {"parts": [{"part": "CH", "count": 1, "distances_Å": {"C–H": 1.082}, "Hirshfeld_charge_e": 0.5, "Hirshfeld_spin": 0.5}, {"part": "CH", "count": 1, "distances_Å": {"C–C": 1.243, "C–H": 1.082}, "Hirshfeld_charge_e": 0.5, "Hirshfeld_spin": 0.5}], "zero_point_energy_eV": 0.717, "harmonic_wavenumbers_cm⁻¹": "676 735 776 820 1923 3271 3372", "atoms_Å": "C 0.000 0.000 0.000; C 1.233 0.086 0.133; H -1.073 -0.075 -0.116; H 2.306 0.162 0.248"}}], "run_times": ["ωB97X-D3(BJ) relaxations of a neutral species, with its vibrations, and its single points in four functionals and with spin–orbit coupling, and its ions at that structure, its Hartree–Fock orbitals and its dipole in small fields, in PySCF, 4 runs (1 to 4 atoms): 6 to 249 s each on 4 vCPUs (AMD EPYC, Intel Xeon).", "CCSD(T) in a quadruple-zeta basis, in PySCF, 11 runs (1 to 4 atoms): 4 to 19 s each on 4 vCPUs (AMD EPYC).", "search over the ions' shapes, conformers and spins, with the learned potential OrbMol-v2, 2 runs (3 to 4 atoms): 19 to 21 s each on 4 vCPUs (AMD EPYC).", "ωB97X-D3(BJ) relaxations of a cation, with its vibrations, and its single points in four functionals and with spin–orbit coupling, in PySCF, 4 runs (1 to 4 atoms): 4 to 70 s each on 4 vCPUs (AMD EPYC).", "ωB97X-D3(BJ) relaxations of an anion, in PySCF (4 atoms): 44 s on 4 vCPUs (AMD EPYC).", "ωB97X-D3(BJ) relaxations of an anion, with its vibrations, and its single points in four functionals and with spin–orbit coupling, in PySCF, 3 runs (1 to 3 atoms): 4 to 54 s each on 4 vCPUs (AMD EPYC).", "search over shapes, conformers and spins, with the learned potential OrbMol-v2 (3 atoms): 10 s on 4 vCPUs (AMD EPYC)."]}